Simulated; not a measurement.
{"formula": "C12H8MnN10", "space_group": "P-1", "property": "Bader charges", "method": {"name": "r²SCAN+rVV10, with Bader's analysis of the density", "program": "our DFT code", "known_error": "In our tests on over 100 crystals, our DFT code's and VASP's mean charges of an element differed by 0.01 e in the median, and by about 0.3 e at most, in perchlorates, where our DFT code's match a calculation with all the electrons."}, "notes": ["Sites are numbered by element in the order of the structure's list, and are given only where an element's atoms differ by 0.05 e or more.", "A Bader charge is not an oxidation state: in a salt it's usually smaller, and in an alloy it also counts how the atoms share the space.", "Our own script averages the atoms' charges, and gives any maximum of the density on a bond between two like atoms of a non-metal or metalloid to those atoms.", "The remaining notes are on the crystal's structure and ground state.", "Without a U, the gap in r²SCAN+rVV10 of a compound with moments on an open d shell can be several times too narrow.", "r²SCAN+rVV10 can choose the wrong magnetic order, or give one to a crystal that really has none."], "caution": "The crystal's structure or ground state is in some doubt; see the notes after the results.", "structure": {"cell": {"a": 6.256, "b": 7.236, "c": 8.351, "alpha": 86.47, "beta": 68.04, "gamma": 88.79}, "sites": [["Mn", "1a", 0, 0, 0], ["C", "2i", 0.0839, 0.7362, 0.5376], ["C", "2i", 0.1158, 0.2818, 0.4974], ["C", "2i", 0.2373, 0.8937, 0.2628], ["C", "2i", 0.2685, 0.826, 0.4123], ["C", "2i", 0.3015, 0.3707, 0.9254], ["C", "2i", 0.3462, 0.6806, 0.85], ["N", "2i", 0.0406, 0.8742, 0.2389], ["N", "2i", 0.1377, 0.2152, 0.642], ["N", "2i", 0.2169, 0.2329, 1.0017], ["N", "2i", 0.3022, 0.8391, 0.8501], ["N", "2i", 0.415, 0.5115, 0.8333], ["H", "2i", 0.0892, 0.6818, 0.6597], ["H", "2i", 0.2656, 0.3543, 0.4057], ["H", "2i", 0.3725, 0.9685, 0.1591], ["H", "2i", 0.4329, 0.8446, 0.4252]], "relaxed_in": "r²SCAN+rVV10", "starting_structure": "a measured one from the Crystallography Open Database"}, "values": {"mean_charges_e": {"Mn": 1.58, "C": 0.77, "N": -1.17, "H": 0.12}, "charges_of_unlike_sites_e": {"C1": -0.02, "C2": 0.55, "C3": 0.53, "C4": -0.01, "C5": 1.78, "C6": 1.77, "N1": -0.79, "N2": -0.69, "N3": -1.43, "N4": -1.42, "N5": -1.53}, "mean_basin_volumes_Å3": {"Mn": 9.9, "C": 9.4, "N": 16.8, "H": 6.0}}, "ground_state": {"method": "r²SCAN+rVV10", "program": "our DFT code", "energy_above_hull_meV_per_atom": 323, "magnetic_order": "antiferromagnetic"}, "notes_on_the_results": {"notes": ["The basins leave out 3% of the cell, where the density is under 0.001 electrons per bohr³.", "The remaining notes are on the crystal's structure and ground state.", "The crystal's relaxation moved far from the starting structure.", "Its volume ends 10% smaller and its cell's c ends 8% shorter than in the measured structure from which it began. The calculation leaves out thermal and zero-point expansion."]}, "run_times": {"this_property": ["Our DFT code, r²SCAN+rVV10 single point with Bader charges (62 atoms, 72 k-points, spin-polarised): 1.7 min on 16 vCPUs (AMD EPYC)."]}}